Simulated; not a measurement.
{"molecule": "IrOBr", "what": "The cross section and rate for the ionisation of bromooxoiridium by electrons, with its polarisability, in the gas", "formula": "BrIrO", "about": "Each species is calculated as one molecule in vacuum, in its lowest form found. Molecules are chosen to fill series, and some have never been made.", "series": ["The ions of MOBr, in the gas", "The ions of Ir(O)X, in the gas", "The ions of IrOₙBr, in the gas", "The ions of IrOBrₙ, in the gas"], "method": {"structure": "The lowest form found of the neutral, a singlet, from starts that the learned potential OrbMol-v2 proposed. It was relaxed in ωB97X-D3(BJ), in PySCF.", "cross_section": "The binary-encounter-Bethe (BEB) model of Kim and Rudd (Phys. Rev. A 50, 3954), a formula with no fitted constant, on the binding and kinetic energies of Hartree–Fock orbitals from PySCF 2.15.1. Those are in def2-TZVP. The level with the largest share (70%) of the orbital that ωB97X-D3(BJ)'s ion lacks is moved to ωB97M-V's vertical ionisation energy, as is any that lies above that, and the others keep Hartree–Fock's energies, which are often too deep. The rates depend strongly on those levels, so they're rougher than the peak. It's the total over all the ions that a collision gives, but leaves out excitation followed by autoionisation. Orbitals of like energies are listed together. Atoms beyond Ne have that basis uncontracted, and SBKJC core potentials, after Huo and Kim (Chem. Phys. Lett. 319, 576). Ionisation from those cores is left out.", "on_G₀W₀'s_levels": "The same sum, on ωB97X-D3(BJ)'s orbitals in that basis, with their binding energies from PySCF's G₀W₀ (density-fitted, by analytic continuation), and with no level moved. Each estimates a band of the photoelectron spectrum, without spin–orbit coupling, though beyond about 20 eV a real band often breaks up into satellites. Levels that DFT puts deeper than 40 eV only keep DFT's energies, and are marked so. A level's make-up is Löwdin's, in the free atoms' orbitals. Each spin has levels of its own, which only roughly stand for the ion's multiplets.", "dipole_and_polarisability": "ωB97M-V without its VV10 term, in PySCF, with all electrons in x2c-TZVPPall and diffuse functions. The polarisability is the electronic part alone, from the dipole in small static fields."}, "checks_against_measurements": ["On 1 measured peak cross section of a transition metal's compound, BEB on Hartree–Fock's levels is off by 0.30 Å² (2.0%), but that is too few to judge. BEB on G₀W₀'s levels is off by 9.7%.", "The rates, and the cross sections away from the peak, aren't checked.", "On 23 measured first photoelectron bands of transition metals' compounds (mostly closed shells), G₀W₀ is off by a mean of 0.25 eV (2.6%) and at most 0.7 eV, which passes the limit of 5% that was set beforehand. Their deeper levels aren't checked.", "On 16 measured polarisabilities (of hydrides, halides, three metallocenes and OsO4), ωB97M-V is off by a mean of 0.31 Å³ (3.6%), which passes the limit of 6% that was set beforehand, as do its trends. It had no case like this one, so this counts as unchecked."], "doubts": ["Some of these results are doubtful; see the notes after them."], "vertical_ionisation_energy_eV": {"ωB97M-V": 9.92, "PBE0-D3(BJ)": 9.77, "r²SCAN-D4": 9.73, "B2GP-PLYP-D3(BJ)": 9.76, "CCSD(T)": 9.86}, "Hartree–Fock_orbitals_[binding_eV,kinetic_eV,electrons]": [[10.9, 39.4, 2, "moved to the ionisation energy"], [11.7, 31.3, 2], [12.2, 35.6, 2], [12.9, 51.4, 2], [13.3, 42.7, 2], [13.8, 48.1, 2], [15.3, 44.2, 2], [17.0, 59.5, 2], [18.7, 60.2, 2], [28.6, 15.3, 2], [35.6, 81.6, 2], [69.4, 60.3, 6], [116.9, 45.8, 2], [561.6, 794.7, 2]], "BEB_cross_section_Å²": {"10 eV": 0.00953, "12 eV": 0.277, "15 eV": 1.38, "20 eV": 3.59, "30 eV": 6.64, "50 eV": 9.15, "70 eV": 9.74, "100 eV": 9.6, "200 eV": 7.81, "500 eV": 4.7, "1000 eV": 2.87}, "its_peak": {"eV": 78, "Å²": 9.78}, "BEB_rate_coefficient_for_Maxwellian_electrons_m³_per_s": {"kT = 2 eV": {"value": 2.1e-16, "with_the_methods'_highest_and_lowest_ionisation_energies": [2.1e-16, 2.2e-16]}, "kT = 3 eV": {"value": 1.8e-15, "with_the_methods'_highest_and_lowest_ionisation_energies": [1.8e-15, 1.9e-15]}, "kT = 5 eV": {"value": 1.3e-14, "with_the_methods'_highest_and_lowest_ionisation_energies": [1.3e-14, 1.3e-14]}, "kT = 10 eV": {"value": 6.7e-14, "with_the_methods'_highest_and_lowest_ionisation_energies": [6.7e-14, 6.8e-14]}}, "on_G₀W₀'s_levels": {"G₀W₀_levels_[binding_eV,kinetic_eV,electrons,make-up]": [[9.7, 44.3, 2, "39% Ir 5d, 36% Ir 6s"], [10.4, 52.3, 4, "78% Ir 5d"], [12.1, 29.2, 4, "70% Br 4p, 21% Ir 5d"], [12.9, 35.0, 2, "63% Br 4p, 25% O 2p"], [14.9, 55.0, 4, "55% O 2p, 38% Ir 5d"], [16.2, 59.4, 2, "47% O 2p, 29% Ir 5d"], [25.0, 15.8, 2, "91% Br 4s"], [30.2, 82.9, 2, "81% O 2s"], [61.3, 61.0, 4, "100% Ir 5p", "DFT's"], [63.4, 60.2, 2, "97% Ir 5p", "DFT's"], [105.2, 46.9, 2, "99% Ir 5s", "DFT's"], [525.7, 793.9, 2, "100% O 1s", "DFT's"]], "BEB_cross_section_Å²": {"10 eV": 0.0385, "12 eV": 0.569, "15 eV": 2.11, "20 eV": 4.77, "30 eV": 8.16, "50 eV": 10.8, "70 eV": 11.4, "100 eV": 11.1, "200 eV": 8.9, "500 eV": 5.29, "1000 eV": 3.23}, "its_peak": {"eV": 74, "Å²": 11.4}, "BEB_rate_coefficient_for_Maxwellian_electrons_m³_per_s": {"kT = 2 eV": 3.4e-16, "kT = 3 eV": 2.7e-15, "kT = 5 eV": 1.7e-14, "kT = 10 eV": 8.4e-14}, "agreement": "Its first level, at 9.66 eV, is within 1% of ωB97M-V's vertical ionisation energy without its spin–orbit shift. Its peak is 16% above that on Hartree–Fock's levels, and its rate at kT = 3 eV is 48% above theirs."}, "in_ωB97M-V": {"dipole_moment_D": 1.25, "mean_polarisability_Å³": 9.47}, "atoms_in_ωB97X-D3(BJ)_Å": "Ir 0.000 0.000 0.000; O 1.633 -0.220 0.159; Br -1.871 0.372 -1.269", "notes_on_the_results": {"doubts": ["In the reference determinant of CCSD(T), IrOBr is a mixture of spins (⟨S²⟩ is 0.41, against 0.00 for a pure singlet), which makes CCSD(T) less sure.", "In the reference determinant of CCSD(T), IrOBr⁺ at the neutral's structure is a mixture of spins (⟨S²⟩ is 0.92, against 0.75 for a pure doublet), which makes CCSD(T) less sure."]}, "run_times": ["ωB97X-D3(BJ) relaxations of a neutral species, with its vibrations, and its single points in four functionals and with spin–orbit coupling, and its ions at that structure, its Hartree–Fock orbitals and its dipole in small fields, in PySCF (3 atoms): 1,392 s on 4 vCPUs (AMD EPYC).", "ωB97X-D3(BJ) single points of a neutral and its cation, with the neutral's Hartree–Fock orbitals and G0W0 levels, in PySCF (3 atoms): 106 s on 4 vCPUs (AMD EPYC)."]}